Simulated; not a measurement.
{"formula": "GaTe", "space_group": "C2/m", "property": "sound speeds, the Debye temperature, and rough estimates of the thermal conductivity", "method": {"name": "Christoffel's equation for sound, starting from the crystal as relaxed in PBEsol", "program": "dft", "run_in": "PBEsol", "by_quantity": ["Debye temperature, longitudinal speed of sound, transverse speed of sound: PBEsol, from the elastic constants"], "in_general": "The elastic constants, from strained cells in the ground state's own method, give the speeds and the Debye temperature. Cahill's model gives the conductivity of a glass, and Slack's formula a rough one for the crystal, with no scattering calculated and the anharmonicity guessed from Poisson's ratio. In our test on 51 measured crystals, with r²SCAN's elastic constants, Slack's was typically off by a factor of 2.6, either way. The ground state's own program gives the stresses. Our own scripts fit the elastic constants to them, and apply the published formulas.", "caveats": ["PBEsol has no long-range dispersion forces, so any speed that rests on contacts between neutral layers, chains or molecules is unsure."]}, "notes": ["PBEsol has no long-range dispersion forces, so any speed that rests on contacts between neutral layers, chains or molecules is unsure."], "values": {"longitudinal_sound_speed_of_a_polycrystal_in_km/s": 2.64, "shear_sound_speed_of_a_polycrystal_in_km/s": 1.57, "Debye_mean_of_the_sound_speeds_in_km/s": 1.62, "highest_sound_speed_in_any_direction_in_km/s": 3.66, "lowest_sound_speed_in_any_direction_in_km/s": 1.1, "acoustic_impedance_of_a_polycrystal_in_MRayl": 14.5, "Debye_temperature_from_the_elastic_constants_in_K": 156, "least_lattice_thermal_conductivity_at_300_K_by_Cahill's_model_in_W/(m_K)": 0.33, "lattice_thermal_conductivity_at_300_K_by_Slack's_formula_in_W/(m_K)": 1.2}, "structure": {"cell": {"a": 17.359, "b": 4.08, "c": 10.443, "beta": 104.29}, "sites": [["Ga", "4i", 0.0632, 0, 0.0831], ["Ga", "4i", 0.2589, 0, 0.6993], ["Ga", "4i", 0.3624, 0, 0.5806], ["Te", "4i", 0.04, 0, 0.3282], ["Te", "4i", 0.3421, 0, 0.3211], ["Te", "4i", 0.3433, 0, 0.949]], "relaxed_in": "PBEsol", "starting_structure": "a measured one from the Crystallography Open Database"}, "notes_on_the_results": {"notes": ["Sound, from the elastic constants by the DFT code's PBEsol: in a polycrystal 2.64 km/s lengthwise and 1.57 in shear, from a bulk modulus of 20.2 GPa, a shear modulus of 13.5 GPa and a density of 5.49 g/cm³. Its acoustic impedance is 14.5 MRayl.", "The three waves' speeds in km/s are 2.26, 1.82 and 1.20 along a; 3.66, 2.09 and 1.10 along b; 3.04, 1.27 and 1.20 along c. Over all directions they range from 1.10 to 3.66.", "Debye temperature: 156 K, from a mean speed of 1.62 km/s, which is over the single crystal's directions and weights the slowest waves most.", "Cahill's model gives 0.33 W/(m K) at 300 K for the conductivity that its lattice would have as a glass, which is roughly the least that it could have.", "Slack's formula gives 1.2 W/(m K) at 300 K, for 12 atoms in the primitive cell and a Grüneisen parameter of 1.40, which is only guessed from Poisson's ratio, 0.23. No scattering of phonons was calculated."]}, "run_times": {"this_calculation": ["PBEsol relaxation in a fixed cell for the elastic constants, 9 runs (12 atoms, 160 k-points): from 20 s (3 steps) to 2.3 min (5 steps) on 16 vCPUs (Intel Xeon), summing to 12 min.", "PBEsol single point for the elastic constants (12 atoms, 160 k-points): 26 s on 4 vCPUs (Intel Xeon).", "Together these used 3.3 vCPU-hours."]}}